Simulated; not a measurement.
{"formula": "Mg2SeS", "space_group": "R-3m", "property": "vacancy", "of": {"defect": "Mg vacancy", "charge": 0}, "method": {"name": "r²SCAN supercell, relaxed in a fixed cell", "program": "dft", "known_error": "In 25 pure metals the vacancy's energy was 0.3 eV from the measured one on average and up to 1.1 eV off, and five vacancies other than O's in compounds with a gap were 0.2 to 1.1 eV too low; no alloy or metallic compound was checked, and of magnetic compounds only two oxides, whose O vacancies were 0.3 and 0.9 eV too high."}, "notes": ["It is in a supercell of 64 atoms that repeats every 10.7 Å.", "In the compound the chemical potential of Mg is at most its element's, and wherever it is lower, the vacancy costs less by as much.", "This functional tends to spread holes that may really be localised, with a distortion and a deep level, and no starting structure was made to localise a single one.", "Only the neutral defect was calculated, though in a crystal with a gap a charged one may cost less.", "The remaining notes are on the crystal's structure and ground state.", "The gap in r²SCAN is typically 20 to 30% too narrow, by our tests."], "caution": "Some of these results are doubtful; see the notes after them.", "values": {"formation_energy_with_its_atom_put_in_its_element_eV": 4.86, "the_same_with_no_atom_moved_eV": 5.41, "element_as": "hcp Mg (space group P6_3/mmc)", "change_of_net_moment_muB": 0.0}, "structure": {"cell": {"a": 3.775, "c": 18.497}, "sites": [["Mg", "6c", 0, 0, 0.2469], ["Se", "3a", 0, 0, 0], ["S", "3b", 0, 0, 0.5]], "relaxed_in": "r²SCAN", "starting_structure": "a calculated one from the Alexandria database"}, "ground_state": {"method": "r²SCAN", "program": "dft", "energy_above_hull_meV_per_atom": 19, "magnetic_order": "none"}, "notes_on_the_results": {"notes": ["The energy with no atom moved is rough, since it adds the gain by relaxing as found on the relaxation's coarser k-points.", "Relaxing moves the nearest atoms: 3 S by 0.13 Å outwards; 3 Se by 0.03 Å outwards.", "The crystal's gap in r²SCAN is 2.66 eV, and the vacancy leaves 2.0 holes in the valence band or near it. Electrons or holes crowd the band of so small a cell, and an estimate of that, 0.04 eV, has been taken off the energy.", "The final run's finer k-points raised the vacancy's energy by 0.08 eV, which is included. A learned potential (PET-OMat) gave DFT its first guess, and found no other low minimum by pushing the atoms around this vacancy. Three further starting structures for DFT had a new bond between two of the vacancy's anions. Those gave no clearly lower form."]}, "run_times": {"this_property": ["The learned potential PET-OMat, relaxations of a supercell with a vacancy (63 atoms, 1 defect position): 35 s on 16 vCPUs (AMD EPYC).", "r²SCAN relaxation in a fixed cell, 5 runs (4 k-points): from 13 s (63 atoms, 5 steps) to 34 s (63 atoms, 8 steps) on 16 vCPUs (AMD EPYC), summing to 2.0 min.", "r²SCAN single point, 5 runs: from 5 s (4 atoms, 64 k-points) to 51 s (63 atoms, 4 k-points, spin-polarised) on 4 vCPUs (AMD EPYC), summing to 2.2 min.", "r²SCAN single point, 7 runs (63 atoms): from 17 s (4 k-points, spin-polarised) to 24 s (3×3×3 k-mesh) on 16 vCPUs (AMD EPYC), summing to 2.5 min.", "Together these used 89 vCPU-minutes.", "Its runs, timed or not, include those on the perfect crystal, but not any shared ones behind its element's energy."]}}